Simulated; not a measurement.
{"formula": "Sc5GeSe5", "space_group": "C2/m", "property": "surface energy and work function", "of": {"face": "(0 0 1)", "termination": "half a plane of Se, with ScSe at 1.23 Å beneath it as cut"}, "method": {"name": "r²SCAN on a slab", "program": "dft", "known_error": "In our r²SCAN tests, work functions were 0.2 eV too low on average and up to 0.7 (37 faces of 16 crystals), and five elements' mean surface energies within 21% of measurement; compounds' are untested."}, "notes": ["The surface stress is rough: in our test on one face of a metal, it went from 0.8 to 1.9 N/m with the mesh and the thickness.", "The cut leaves half of one plane on each side, and a face that ends in a whole plane can have very different values.", "The cut breaks 12.0 Sc–Se (2.66 to 2.75 Å) bonds per nm², for the two new faces together.", "The slab is bare and stoichiometric. A learned potential (PET-OMat) chose its cut and starting positions, from which r²SCAN relaxed it. A reconstruction may have been missed, and no other thickness was tried."], "structure": {"cell": {"a": 12.214, "b": 5.449, "c": 7.696, "beta": 108.43}, "sites": [["Sc", "2a", 0, 0, 0], ["Sc", "4i", 0.3383, 0, 0.6698], ["Sc", "4i", 0.3407, 0, 0.1707], ["Ge", "2b", 0, 0.5, 0], ["Se", "2d", 0, 0.5, 0.5], ["Se", "4i", 0.1699, 0, 0.3341], ["Se", "4i", 0.1697, 0, 0.8365]], "relaxed_in": "r²SCAN", "starting_structure": "a calculated one from the Alexandria database", "slab": {"atoms": 44, "thickness_A": 14.6, "surface_cell": {"a": 6.69, "b": 10.2, "gamma": 102.7}}}, "values": {"surface_energy_J_per_m2": 0.72, "work_function_eV": 4.31, "tensile_surface_stress_averaged_over_directions_N_per_m": 0.4, "outer_atoms_move_out_from_slab_middle_A": {"Se": 0.01}}, "ground_state": {"method": "r²SCAN", "program": "dft", "energy_above_hull_meV_per_atom": 0, "magnetic_order": "none"}, "run_times": {"this_property": ["The learned potential PET-OMat, first guess at the structure, which DFT may not use (11 atoms): 10 s on 4 vCPUs (Intel Xeon).", "The learned potential PET-OMat, screening and relaxations of candidate slabs, 3 runs (at most 112 atoms): from 23 s (1 face) to 2.2 min (15 faces) on 16 vCPUs, summing to 3.1 min.", "r²SCAN relaxation in a fixed cell, 3 runs (cell with vacuum): from 50 s (44 atoms, 24 k-points, 4 steps) to 64 s (44 atoms, 15 k-points, 4 steps) on 16 vCPUs (AMD EPYC), summing to 2.8 min.", "r²SCAN single point (44 atoms, 40 k-points, cell with vacuum): 5 s on one H100 GPU.", "r²SCAN single point, 2 runs (11 atoms): 3.9 min (1,200 k-points) and 6.2 min (960 k-points) on 4 vCPUs (Intel Xeon).", "r²SCAN single point, 3 runs: from 48 s (22 atoms, 100 k-points, cell with vacuum) to 1.8 min (44 atoms, 54 k-points, cell with vacuum) on 16 vCPUs (AMD EPYC), summing to 4.0 min.", "Together these used 3.3 vCPU-hours and 5 s of an H100.", "These runs were for 3 cuts of its faces together."]}}